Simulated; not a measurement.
{"formula": "CuSe3O9", "space_group": "Cc", "property": "orbital make-up of the electronic states", "method": {"name": "r²SCAN+U (U = 3 eV on Cu), with Löwdin's projections of the states", "program": "our DFT code", "known_error": "In our tests on eleven compounds of Cr to Ni, VASP's U, which acts on other orbitals than our DFT code's, gave the d states 1 to 9 points more of the valence edge, in one made the lowest empty state another band's, and moved the d states' centre up by up to 0.4 eV and the anion's p down by up to 0.6 in the five where those were compared, while another choice of orbitals often changes a share by 10 to 60% of itself."}, "notes": ["Our DFT code projects the states on free atoms' orbitals, made orthogonal by Löwdin's method, and our own script averages over energy, so counts and shares are approximate.", "A shell's centre is the mean energy of the middle 80% of its filled states, over all its element's atoms, and its marks are the means around their 10% and 90% points. Its count includes its share of the bonds, so a formally empty shell has one too.", "What a shell has below the lowest energy that is counted, as in the 2s bands of N, O and F, is left out, so its count can be short.", "Energies are from the valence-band top, and states are counted down to −12 eV. A shell may have gaps between its marks, so its centre is a mean and needn't be a level. Weight in a distant band can pull a mark far out, and the centre too.", "The U lowers the filled states of the shell that it acts on and raises the empty ones, so these figures depend on its size.", "The shares of the highest filled and the lowest empty state are means over any states that are degenerate with them. Those within 0.3 eV can differ, since a flatter band nearby can outweigh that state.", "The rest of the states lies in shells that aren't named, such as most elements' outer s, or in no orbital, as between the atoms. Most metals' empty p shells aren't projected on, so their neighbours' counts and shares take in part of that weight.", "These states are calculated without spin–orbit coupling, which would split Se 4p.", "The remaining notes are on the crystal's structure and ground state.", "In our tests on ten oxides and oxychlorides of divalent Cu, the gap in r²SCAN with a U missed measured ones by 0.4 eV on average, and was from 1.0 too narrow to 0.4 too wide.", "r²SCAN+U can choose the wrong magnetic order, or give one to a crystal that really has none."], "caution": "The crystal's structure or ground state is in some doubt; see the notes after the results.", "structure": {"cell": {"a": 12.589, "b": 7.963, "c": 9.8, "beta": 124.78}, "sites": [["Cu", "4a", 0, 0.1664, 0], ["Se", "4a", 0.1396, 0.1432, 0.8145], ["Se", "4a", 0.2068, 0.4856, 0.2034], ["Se", "4a", 0.3477, 0.209, 0.6488], ["O", "4a", 0.0064, 0.1293, 0.8112], ["O", "4a", 0.1011, 0.0592, 0.6422], ["O", "4a", 0.0952, 0.4153, 0.7078], ["O", "4a", 0.1568, 0.3122, 0.0953], ["O", "4a", 0.264, 0.1052, 0.4768], ["O", "4a", 0.2421, 0.3965, 0.5834], ["O", "4a", 0.3374, 0.4664, 0.3901], ["O", "4a", 0.3723, 0.1444, 0.8189], ["O", "4a", 0.4823, 0.2783, 0.6781]], "relaxed_in": "r²SCAN+U (U = 3 eV on Cu)", "starting_structure": "a calculated one from the Alexandria database"}, "values": {"filled_shells": {"Cu 3d": {"electrons_per_atom": 9.1, "centre_eV": -3.04, "lower_mark_eV": -5.2, "upper_mark_eV": -1.0}, "Se 4p": {"electrons_per_atom": 1.7, "centre_eV": -5.07, "lower_mark_eV": -8.0, "upper_mark_eV": -2.1}, "O 2p": {"electrons_per_atom": 4.8, "centre_eV": -2.55, "lower_mark_eV": -6.6, "upper_mark_eV": -0.6}}, "shares_within_0.3_eV_of_the_valence_band_top_percent": {"O 2p": 78, "Cu 3d": 10, "Se 4p": 4, "the rest": 7}, "shares_within_0.3_eV_of_the_conduction_band_bottom_percent": {"Cu 3d": 65, "O 2p": 23, "Se 4p": 3, "the rest": 9}, "shares_of_the_highest_filled_state_percent": {"O 2p": 72, "Cu 3d": 14, "Se 4p": 5, "the rest": 8}, "shares_of_the_lowest_empty_state_percent": {"Cu 3d": 59, "O 2p": 26, "Se 4p": 3, "the rest": 12}, "other_spins_edge_below_the_valence_band_top_eV": 0.02, "other_spins_edge_above_the_conduction_band_bottom_eV": 0.95, "top_and_bottom_have_opposite_spins": false}, "ground_state": {"method": "r²SCAN+U", "program": "our DFT code", "energy_above_hull_meV_per_atom": 65, "magnetic_order": "ferromagnetic", "kind_of_order_is_decided_in_this_method": false}, "notes_on_the_results": {"notes": ["The remaining notes are on the crystal's structure and ground state.", "The magnetic order is undecided, since the lowest states are too close to rank with confidence.", "The gap depends on the order: in r²SCAN+U and on the same k-points, another state, with opposed spins and no net moment, has a gap that is 0.07 eV wider.", "The electrons with a U may settle in several states, and this is the lowest that a search found in this cell."]}, "run_times": {"this_property": ["Our DFT code, r²SCAN+U single point with density of states (26 atoms, 4×4×4 k-mesh, 9×9×9 k-mesh for the density of states, spin-polarised): 12 min on 16 vCPUs (AMD EPYC)."]}}